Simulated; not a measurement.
{"formula": "As2TeSe2", "space_group": "R3m", "property": "orbital make-up of the electronic states", "method": {"name": "r²SCAN+rVV10, with Löwdin's projections of the states", "program": "our DFT code", "known_error": "In our tests on 61 crystals, our DFT code and VASP agreed within 0.05 eV on a centre and 1 point on a share nine times in ten, but another choice of orbitals often changes a share by 10 to 60% of itself, and typically moves a centre by 0.1 eV, or by 0.3 for an early metal's d and 0.7 for a metal's p."}, "notes": ["Our DFT code projects the states on free atoms' orbitals, made orthogonal by Löwdin's method, and our own script averages over energy, so counts and shares are approximate.", "A shell's centre is the mean energy of the middle 80% of its filled states, over all its element's atoms, and its marks are the means around their 10% and 90% points. Its count includes its share of the bonds, so a formally empty shell has one too.", "Energies are from the valence-band top, and states are counted down to −17 eV. A shell may have gaps between its marks, so its centre is a mean and needn't be a level. Weight in a distant band can pull a mark far out, and the centre too.", "The shares of the highest filled and the lowest empty state are means over any states that are degenerate with them. Those within 0.3 eV can differ, since a flatter band nearby can outweigh that state.", "The rest of the states lies in shells that aren't named, such as most elements' outer s, or in no orbital, as between the atoms.", "These states are calculated without spin–orbit coupling, which would split Se 4p and Te 5p.", "The remaining notes are on the crystal's structure and ground state.", "Without spin–orbit coupling, a narrow gap in r²SCAN+rVV10 of a compound of Sb, Te, Hg or Tl can be too wide as well as too narrow.", "With spin–orbit coupling a gap in r²SCAN+rVV10 is usually too narrow, so it needn't be nearer the real one than the gap without."], "values": {"filled_shells": {"As 4s": {"electrons_per_atom": 1.9, "centre_eV": -10.47, "lower_mark_eV": -14.3, "upper_mark_eV": -2.4}, "As 4p": {"electrons_per_atom": 2.8, "centre_eV": null, "lower_mark_eV": null, "upper_mark_eV": -2.1}, "Te 5s": {"electrons_per_atom": 1.9, "centre_eV": -11.17, "lower_mark_eV": -13.4, "upper_mark_eV": -6.8}, "Te 5p": {"electrons_per_atom": 4.0, "centre_eV": -2.87, "lower_mark_eV": -6.8, "upper_mark_eV": -0.8}, "Se 4p": {"electrons_per_atom": 4.3, "centre_eV": -2.93, "lower_mark_eV": -6.8, "upper_mark_eV": -0.7}}, "shares_within_0.3_eV_of_the_valence_band_top_percent": {"Se 4p": 51, "Te 5p": 23, "As 4s": 14, "As 4p": 8, "Te 5s": 1, "the rest": 3}, "shares_within_0.3_eV_of_the_conduction_band_bottom_percent": {"As 4p": 55, "Te 5p": 19, "Se 4p": 13, "Te 5s": 2, "As 4s": 2, "the rest": 9}, "shares_of_the_highest_filled_state_percent": {"Se 4p": 55, "Te 5p": 21, "As 4s": 15, "As 4p": 5, "Te 5s": 1, "the rest": 3}, "shares_of_the_lowest_empty_state_percent": {"As 4p": 52, "Te 5p": 15, "As 4s": 7, "Se 4p": 6, "Te 5s": 4, "the rest": 16}}, "structure": {"cell": {"a": 3.866, "c": 28.67}, "sites": [["As", "3a", 0, 0, 0], ["As", "3a", 0, 0, 0.214], ["Te", "3a", 0, 0, 0.3909], ["Se", "3a", 0, 0, 0.6059], ["Se", "3a", 0, 0, 0.8313]], "relaxed_in": "r²SCAN+rVV10", "starting_structure": "a calculated one from the Alexandria database"}, "ground_state": {"method": "r²SCAN+rVV10", "program": "our DFT code", "energy_above_hull_meV_per_atom": 21, "magnetic_order": "none"}, "notes_on_the_results": {"notes": ["Part of As 4p lies far down, among the s bands, which pull its lower mark down to −10.6 eV, and can pull its centre too, which comes out at −4.39 eV, so neither is given as a value."]}, "run_times": {"this_property": ["Our DFT code, r²SCAN+rVV10 single point with density of states (5 atoms, 9×9×9 k-mesh, 17×17×17 k-mesh for the density of states): 25 s on 16 vCPUs (AMD EPYC)."]}}